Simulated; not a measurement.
{"material": "amorphous SiO₂/largely crystalline HfO₂ with an oxide layer of 75% Pr and 25% P", "family": "dipole layers between amorphous silica and largely crystalline hafnia", "design": {"dopant": "Pr", "codopant": "P", "share": 25}, "added_cations_1e14_per_cm2": {"P": 1.81, "Pr": 5.44}, "method": "Learned potentials made this structure. NEP89 quenched the two films, and PET-MAD relaxed them, and then, with every mass set to 25 u, melted the middle of the stack at 5000 K, held it at 3200 K for 4.5 ps, cooled it to 1400 K in 9 ps and then to 100 K, and relaxed it. r²SCAN in our DFT code at 500 eV (PAW, Γ point, dipole correction) then relaxed it for up to 12 steps, towards 0.12 eV/Å. Atoms tagged 0 stayed where the potentials put them, and those tagged 2 moved as one body. The undoped stacks' and crystalline oxides' values were calculated beforehand in our DFT code, with the same PAW files. A threshold shift is the vacuum step of a blank, which is the same stack with a layer of HfO₂, less this stack's. The learned potential is poor for open 4f shells, so it melted La in place of Pr, and only the DFT relaxation tells the two apart. There Pr is trivalent, with its 4f electrons held in the core, so their levels are left out of the gap. In trials with P alone, no chain of bonds joined the silica to the hafnia in 3 of 16 cells. The shift of such a cell is that of two separate faces with the oxide between them, and not of a bonded gate stack.", "check_against_measurements": "This method missed its check: for six elements, differences between mean shifts were 0.32 V off, where 0.25 was allowed and predicting no change gives 0.44. That supports a large change's direction, and not its size. The other quantities are unchecked. No measured shift was compared for P. No measured shift was compared for Pr.", "limits": "There is no silicon channel, gate metal or fixed charge, and the layer was put at the interface by hand. The potentials have no explicit long-range electrostatics. PET-MAD's energies favour large dipoles more than r²SCAN's do, so it probably exaggerates differences between layers. The slab's free faces can set its gap. The melt's height is fixed by an assumed volume for each oxide, which the added thickness mostly repeats.", "note": "This is one small glass. Its step scatters from glass to glass by 0.6 to 1.2 V, depending on the layer, so only the mean of many is a prediction. A state's shares are as our DFT code divides it among the atoms, and another division would give other shares.", "caution": "Some of these results are doubtful; see the notes after them.", "zero_of_the_shifts": "The blank only adds HfO₂ to HfO₂, which should shift nothing, yet its vacuum step lies 0.26 ± 0.05 V from that of the stack with no layer, for an unknown cause. So the zero of these shifts is unsure by about that much, and those from the blank were mostly more negative than the measured ones.", "threshold_shift_of_all_cells_V": {"mean": -0.484, "standard_error": 0.085, "cells": 127, "mean_from_the_stack_with_no_layer": -0.223}, "r2SCAN": {"vacuum_step_hafnia_less_silica_eV": -1.375, "slab_gap_eV": 3.896, "highest_filled_state_shares": {"O": 0.94, "Si": 0.0, "Hf": 0.01, "P": 0.0, "Pr": 0.05}, "lowest_empty_state_shares": {"O": 0.41, "Si": 0.0, "Hf": 0.2, "P": 0.01, "Pr": 0.38}, "threshold_shift_V": -0.315, "largest_force_left_eV_per_angstrom": 0.103, "dopants": {"P": {"effective_coordination_number": 3.95, "oxygen_bond_angstrom": 1.543, "share_of_its_oxygens_on_Si": 0.12, "share_of_its_oxygens_on_Hf": 0.5}, "Pr": {"effective_coordination_number": 4.32, "oxygen_bond_angstrom": 2.345, "share_of_its_oxygens_on_Si": 0.3, "share_of_its_oxygens_on_Hf": 0.45}}, "Si_O_Si_bridges": 44, "oxygens_on_one_Si": 8, "O_O_bonds": 0}, "structure_from_the_learned_potentials": {"cell_angstrom": [10.5, 10.5, 30.0], "elements": "O O O O O O O O O Si O O Si Si O Si Si Si O O O O O O O Si O O O O O Si O O O O O O O O O O Si Si Si O Si O O O Si O O O Si Si O O Si Si Si O Si O Si Si O O Si O Si Si O Hf O O O O O O O Hf Hf O O O Hf Hf O Hf O O O Hf Hf O Hf O O O Hf O O O O O O Hf O O O O Hf O O Hf O Hf Hf O O O O Hf O Hf O O O O O Hf O Hf Hf O Hf Hf O Hf O Hf O O O O P P Pr O O O Pr O Pr O O O Pr O O O Pr O Pr O", "tags": "1001000100101011101011011101100011011110001100100000001011101111101100002221211212211121211222111111121212112122211111221221121112222212212221221111111111111111111111", "positions_angstrom": [[2.807, 9.313, 9.373], [7.977, 2.748, 7.072], [0.426, 9.484, 7.655], [6.458, 2.402, 17.139], [2.584, 2.646, 5.945], [4.185, 0.449, 6.406], [9.515, 9.741, 5.468], [1.703, 5.686, 10.161], [2.039, 4.202, 7.971], [7.746, 1.691, 8.268], [10.346, 9.929, 12.275], [6.371, 1.012, 7.811], [2.441, 0.392, 9.468], [0.568, 9.525, 6.028], [9.194, 4.213, 14.784], [5.207, 4.714, 9.798], [1.529, 5.662, 11.795], [9.56, 9.828, 8.442], [6.049, 1.613, 11.69], [1.297, 8.131, 5.531], [8.495, 6.074, 10.376], [1.33, 0.785, 10.493], [8.597, 4.931, 5.831], [8.56, 7.947, 12.152], [7.527, 2.117, 9.808], [2.263, 2.739, 12.978], [0.085, 3.268, 6.443], [7.941, 5.494, 12.94], [5.372, 5.31, 11.267], [8.351, 9.051, 7.687], [9.152, 0.88, 8.272], [5.559, 10.349, 7.064], [3.538, 2.239, 12.117], [10.468, 6.062, 12.147], [2.138, 6.81, 7.707], [4.058, 0.668, 10.074], [9.473, 9.283, 9.96], [7.982, 2.826, 12.635], [1.687, 4.132, 12.376], [9.245, 4.48, 8.415], [2.243, 1.184, 8.097], [7.773, 6.522, 7.782], [8.895, 6.35, 11.912], [5.904, 2.696, 15.666], [9.147, 3.828, 6.906], [1.614, 5.299, 5.648], [4.688, 2.008, 11.009], [8.038, 7.598, 5.445], [1.598, 0.23, 5.695], [6.657, 4.666, 9.042], [1.607, 3.85, 6.453], [4.051, 5.562, 8.965], [10.165, 6.702, 6.811], [6.602, 9.758, 5.924], [7.785, 1.668, 11.409], [1.216, 6.734, 6.372], [1.074, 1.637, 12.905], [6.668, 3.76, 14.702], [4.419, 9.426, 9.698], [2.69, 1.112, 6.528], [7.991, 4.004, 13.722], [2.591, 6.583, 12.556], [9.001, 9.393, 11.524], [5.029, 8.703, 10.925], [0.269, 0.909, 11.733], [8.066, 5.465, 8.962], [4.656, 3.167, 9.894], [9.5, 1.661, 11.166], [8.619, 6.443, 6.409], [5.19, 9.317, 8.296], [2.451, 5.576, 8.719], [8.099, 9.102, 6.075], [5.574, 3.988, 22.737], [4.105, 7.489, 24.125], [2.809, 2.242, 24.5], [4.2, 9.338, 20.518], [5.251, 9.238, 24.55], [0.938, 2.29, 17.032], [1.56, 0.487, 18.981], [8.104, 3.99, 22.547], [9.696, 4.011, 18.819], [6.691, 5.738, 23.028], [1.44, 2.241, 23.025], [4.338, 0.626, 18.653], [6.878, 4.098, 19.102], [9.47, 5.715, 20.632], [1.442, 9.24, 23.023], [0.407, 5.764, 19.133], [0.002, 2.238, 24.551], [3.068, 0.565, 20.365], [1.728, 7.509, 18.886], [2.81, 9.243, 24.497], [2.808, 5.744, 24.499], [4.104, 0.488, 24.127], [8.39, 3.914, 20.418], [1.728, 4.092, 18.944], [3.045, 4.027, 20.468], [5.576, 7.973, 14.536], [0.37, 9.43, 16.937], [10.5, 5.817, 17.057], [5.628, 9.301, 19.026], [2.855, 7.49, 22.54], [1.727, 9.214, 20.857], [5.249, 5.738, 24.55], [5.616, 9.239, 17.03], [8.059, 5.741, 24.504], [7.001, 2.217, 20.86], [5.827, 2.196, 19.068], [0.324, 3.991, 22.738], [4.466, 7.481, 18.837], [0.326, 7.491, 22.737], [0.003, 9.24, 24.55], [9.355, 7.49, 24.13], [9.485, 2.032, 20.316], [6.864, 0.464, 19.026], [5.733, 5.825, 19.31], [4.231, 5.704, 20.645], [0.476, 9.159, 19.138], [4.103, 3.988, 24.128], [8.105, 0.49, 22.546], [7.059, 7.342, 18.823], [8.061, 2.242, 24.505], [8.106, 7.489, 22.546], [0.554, 2.41, 18.989], [1.704, 5.788, 20.871], [6.692, 2.24, 23.03], [1.72, 2.304, 20.836], [9.311, 10.43, 18.386], [6.961, 5.842, 20.937], [2.854, 0.49, 22.541], [5.576, 0.49, 22.738], [9.357, 0.488, 24.129], [0.326, 0.49, 22.734], [1.44, 5.742, 23.024], [3.076, 7.534, 20.417], [5.251, 2.239, 24.555], [6.692, 9.24, 23.027], [8.302, 0.389, 20.424], [5.578, 7.489, 22.737], [9.354, 3.989, 24.132], [8.06, 9.242, 24.503], [8.355, 7.492, 20.458], [2.852, 3.99, 22.544], [0.002, 5.74, 24.553], [9.545, 9.261, 20.642], [2.486, 2.838, 14.56], [4.311, 4.699, 17.028], [9.427, 9.964, 16.856], [6.697, 9.891, 15.082], [7.808, 10.467, 11.8], [3.038, 5.415, 16.65], [9.657, 7.478, 18.831], [0.773, 4.104, 15.663], [4.336, 4.121, 18.493], [3.932, 7.82, 16.241], [5.378, 1.318, 15.038], [8.972, 0.503, 15.876], [4.475, 3.519, 16.055], [2.953, 1.058, 16.296], [4.253, 2.375, 20.457], [5.546, 5.637, 17.041], [8.478, 8.732, 16.537], [4.83, 7.062, 12.482], [3.014, 9.629, 15.545], [8.422, 6.481, 16.89], [6.955, 9.141, 20.814]]}, "structure_after_r2SCAN": {"cell_angstrom": [10.5, 10.5, 30.0], "elements": "O O O O O O O O O Si O O Si Si O Si Si Si O O O O O O O Si O O O O O Si O O O O O O O O O O Si Si Si O Si O O O Si O O O Si Si O O Si Si Si O Si O Si Si O O Si O Si Si O Hf O O O O O O O Hf Hf O O O Hf Hf O Hf O O O Hf Hf O Hf O O O Hf O O O O O O Hf O O O O Hf O O Hf O Hf Hf O O O O Hf O Hf O O O O O Hf O Hf Hf O Hf Hf O Hf O Hf O O O O P P Pr O O O Pr O Pr O O O Pr O O O Pr O Pr O", "tags": "1001000100101011101011011101100011011110001100100000001011101111101100002221211212211121211222111111121212112122211111221221121112222212212221221111111111111111111111", "positions_angstrom": [[2.799, 9.307, 9.367], [7.977, 2.748, 7.072], [0.426, 9.484, 7.655], [6.487, 2.951, 16.805], [2.584, 2.646, 5.945], [4.185, 0.449, 6.406], [9.515, 9.741, 5.468], [1.666, 5.783, 10.116], [2.039, 4.202, 7.971], [7.746, 1.691, 8.268], [10.362, 10.008, 12.303], [6.371, 1.012, 7.811], [2.44, 0.388, 9.464], [0.568, 9.525, 6.028], [9.209, 4.453, 14.531], [5.196, 4.673, 9.766], [1.504, 5.773, 11.731], [9.56, 9.828, 8.442], [6.036, 1.661, 11.668], [1.297, 8.131, 5.531], [8.571, 6.203, 10.28], [1.339, 0.788, 10.49], [8.597, 4.931, 5.831], [8.546, 8.076, 12.117], [7.53, 2.155, 9.79], [2.252, 2.879, 12.827], [0.085, 3.268, 6.443], [7.891, 5.674, 12.735], [5.329, 5.153, 11.27], [8.351, 9.051, 7.687], [9.152, 0.88, 8.272], [5.559, 10.349, 7.064], [3.49, 2.369, 11.935], [10.48, 6.26, 12.121], [2.138, 6.81, 7.707], [4.067, 0.645, 10.066], [9.472, 9.35, 9.978], [7.987, 2.971, 12.507], [1.532, 4.219, 12.243], [9.245, 4.48, 8.415], [2.243, 1.184, 8.097], [7.773, 6.522, 7.782], [8.916, 6.518, 11.81], [5.844, 3.097, 15.364], [9.147, 3.828, 6.906], [1.614, 5.299, 5.648], [4.694, 2.037, 10.922], [8.038, 7.598, 5.445], [1.598, 0.23, 5.695], [6.657, 4.666, 9.042], [1.607, 3.85, 6.453], [4.051, 5.562, 8.965], [10.165, 6.702, 6.811], [6.602, 9.758, 5.924], [7.801, 1.758, 11.378], [1.216, 6.734, 6.372], [1.105, 1.736, 12.872], [6.607, 4.121, 14.378], [4.409, 9.418, 9.686], [2.69, 1.112, 6.528], [7.992, 4.217, 13.52], [2.601, 6.6, 12.544], [9.02, 9.512, 11.536], [5.03, 8.675, 10.894], [0.297, 0.973, 11.732], [8.066, 5.465, 8.962], [4.689, 3.111, 9.726], [9.517, 1.693, 11.141], [8.619, 6.443, 6.409], [5.19, 9.317, 8.296], [2.451, 5.576, 8.719], [8.099, 9.102, 6.075], [5.581, 4.621, 22.262], [4.112, 8.121, 23.649], [2.816, 2.874, 24.024], [4.183, 9.959, 20.043], [5.258, 9.871, 24.074], [0.866, 2.888, 16.594], [1.536, 1.097, 18.47], [8.111, 4.622, 22.072], [9.682, 4.653, 18.366], [6.698, 6.371, 22.552], [1.447, 2.874, 22.549], [4.288, 1.261, 18.194], [6.872, 4.722, 18.664], [9.479, 6.348, 20.156], [1.449, 9.873, 22.547], [0.417, 6.388, 18.63], [0.01, 2.871, 24.076], [3.03, 1.172, 19.893], [1.727, 8.148, 18.385], [2.817, 9.876, 24.021], [2.815, 6.377, 24.023], [4.112, 1.121, 23.652], [8.389, 4.543, 19.95], [1.733, 4.72, 18.462], [3.036, 4.656, 19.998], [5.573, 8.267, 14.223], [0.289, 10.098, 16.422], [10.551, 6.37, 16.573], [5.627, 9.915, 18.561], [2.862, 8.123, 22.064], [1.708, 9.846, 20.365], [5.256, 6.37, 24.074], [5.616, 9.83, 16.602], [8.066, 6.374, 24.028], [7.006, 2.862, 20.422], [5.797, 2.82, 18.686], [0.331, 4.624, 22.262], [4.456, 8.078, 18.386], [0.332, 8.123, 22.261], [0.01, 9.873, 24.074], [9.362, 8.122, 23.654], [9.45, 2.625, 19.79], [6.797, 1.084, 18.647], [5.73, 6.435, 18.872], [4.23, 6.326, 20.207], [0.44, 9.774, 18.603], [4.11, 4.62, 23.652], [8.112, 1.123, 22.07], [7.064, 7.919, 18.343], [8.068, 2.874, 24.029], [8.113, 8.121, 22.07], [0.531, 3.061, 18.515], [1.704, 6.426, 20.39], [6.699, 2.873, 22.554], [1.694, 2.926, 20.358], [9.138, 10.887, 17.883], [6.965, 6.475, 20.476], [2.861, 1.123, 22.066], [5.584, 1.123, 22.262], [9.364, 1.121, 23.653], [0.333, 1.123, 22.258], [1.447, 6.374, 22.548], [3.056, 8.159, 19.941], [5.258, 2.872, 24.079], [6.7, 9.872, 22.552], [8.293, 0.986, 19.955], [5.586, 8.122, 22.261], [9.362, 4.622, 23.656], [8.067, 9.875, 24.027], [8.365, 8.109, 19.974], [2.859, 4.623, 22.068], [0.009, 6.373, 24.077], [9.558, 9.877, 20.155], [2.564, 3.161, 14.355], [4.336, 5.236, 16.599], [9.305, 10.501, 16.345], [6.627, 10.327, 14.537], [7.815, 10.574, 11.872], [3.086, 5.959, 16.159], [9.651, 8.073, 18.325], [0.854, 4.659, 15.19], [4.325, 4.732, 18.087], [3.95, 8.33, 15.912], [5.292, 1.722, 14.788], [8.763, 1.022, 15.385], [4.461, 3.993, 15.719], [2.859, 1.486, 16.043], [4.222, 2.987, 20.047], [5.57, 6.166, 16.593], [8.458, 9.215, 15.958], [4.857, 7.019, 12.402], [2.924, 10.058, 15.169], [8.403, 7.006, 16.451], [6.962, 9.731, 20.347]]}, "notes_on_the_results": {"known_limit": "Where our DFT code holds a lanthanide's 4f shell in the core, it uses pslibrary's PAW files with an added f projector. That projector was set by agreement with VASP, so a repeat in VASP isn't wholly independent. "}, "run_times": ["melt and quench of 2 cells with the learned potential PET-MAD, 64 runs (166 atoms): 2,110 to 5,185 s each on 4 vCPUs (AMD EPYC, Intel Xeon).", "r²SCAN relaxation in our DFT code, 127 runs (166 atoms): 153 to 1,042 s each on 16 vCPUs (AMD EPYC, Intel Xeon).", "HSE06 single point in our DFT code, 4 runs (166 atoms): 473 to 722 s each on 16 vCPUs (AMD EPYC)."]}